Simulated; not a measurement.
{"material": "amorphous Si₈₆Ta₁₄ oxynitride with 7% N", "family": "silicate, aluminate and oxynitride glasses", "design": {"Al": 0, "Mg": 0, "Sr": 0, "La": 0, "Y": 0, "Sc": 0, "Ta": 14, "Ti": 0, "nitrogen": 7}, "nominal_atomic_percent": {"Si": 28.67, "Ta": 4.67, "O": 62.0, "N": 4.67}, "method": "A learned potential (a NEP fitted to r²SCAN) cooled 16 melts of about 401 atoms from 4067 K at 7 K/ps in LAMMPS. Anions were kept from pairing in the melts, and any percentage of N in the name is of the anions. The densities and neighbours are the potential's, at 300 K, over the 16 that stayed amorphous. The mean coordination counts the anions around a cation, which lie within 2.1 Å of Si and 2.6 Å of Ta, or 0.1 Å more for nitrogen. The neighbours are counted in the same way. The rest are means over small cells, which the potential quenched faster. r²SCAN in the DFT code relaxed the atoms without spin, in a cell whose volume the potential had set, and HSE06 was run on the result. A gap lies between a cell's highest filled and lowest empty levels at Γ, so tail and defect states count. The formation energy is from the elements' crystals and O₂ and N₂ molecules, with no correction. The quench is many orders of magnitude faster than any real melt's, and the glass has no hydrogen or pores, so a deposited film may be denser or lighter. This composition may crystallise, unmix or lose nitrogen when it is really melted.", "check_against_measurements": {"summary": "This method's density was compared with 56 measurements on bulk silicate, aluminate and oxynitride glasses, of which 23 were new after the potential's last refit. It was 4% low on average and 11% low at worst, in the only glass with Ta, and a change between two glasses was off by 3.7% (root mean square). Only one glass had Ti, and every one with nitrogen also had Mg, Sr, Sc, Y or La. The number density is the same quantity over the known mean mass, so it has the same errors. No deposited film was compared, and nor was any gap, formation energy or coordination number.", "properties": {"density": {"bar": "met", "least_change_taken_as_resolved": "8%"}, "number density": {"bar": "met", "least_change_taken_as_resolved": "8%"}}}, "density_g_per_cm3": {"mean": 2.954, "standard_error": 0.016}, "atoms_per_nm3": {"mean": 65.702, "standard_error": 0.325}, "mean_coordination": {"mean": 4.126, "standard_error": 0.005}, "formation_energy_ev_per_atom": {"mean": -2.745, "standard_error": 0.01}, "r2scan_gap_ev": {"mean": 3.31, "standard_error": 0.263}, "hse06_gap_ev": {"mean": 4.325, "standard_error": 0.27}, "each_glass_density_g_per_cm3": [2.995, 3.039, 2.811, 2.979, 2.961, 2.998, 2.88, 2.932, 2.854, 2.988, 2.992, 2.977, 3.001, 2.978, 2.988, 2.897], "neighbours": {"Si": {"O": {"number": 3.658, "distance_angstrom": 1.627}, "N": {"number": 0.341, "distance_angstrom": 1.72}}, "Ta": {"O": {"number": 4.233, "distance_angstrom": 1.943}, "N": {"number": 0.67, "distance_angstrom": 1.997}}}, "small_cells": {"asked": 6, "relaxed": 6, "with_hse06": 6, "whose_relaxation_ended_early": 0, "with_crystalline_order": 0}, "run_times": ["a learned potential's quench at 7 K/ps in LAMMPS, 4 melts to a run, 4 runs (399 to 402 atoms): 3,811 to 4,824 s each on 4 vCPUs (AMD EPYC).", "a learned potential's quench of 6 small cells in LAMMPS (81 atoms): 184 s on 4 vCPUs (AMD EPYC).", "r²SCAN relaxation, 6 runs (78 to 81 atoms): 47 to 98 s each on 16 vCPUs (Intel Xeon).", "r²SCAN single point, 6 runs (78 to 81 atoms): 8 to 25 s each on 16 vCPUs (Intel Xeon).", "HSE06 single point, 6 runs (78 to 81 atoms): 17 to 51 s each on 16 vCPUs (Intel Xeon)."]}